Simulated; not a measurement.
{"material": "amorphous Si₅₇Ca₂₂Al₂₁ oxynitride with 21% N", "nominal_atomic_percent": {"Al": 8.35, "Ca": 8.74, "N": 12.65, "O": 47.6, "Si": 22.66}, "how_its_cells_were_made": "The learned potential PET-MAD-S 1.6 cooled 6 melts of about 100 atoms (starting temperature 3900 to 4200 K) at 85 to 93 K/ps, with its pressure corrected to DFT's, to 45% of their starting temperature, and then to 300 K in a few ps. VASP, in r²SCAN+rVV10 without spin, then relaxed each glass's atoms and volume at 0 K. Springs kept the hot anions from pairing. So fast a quench leaves more disorder than a real glass has, and the composition may really crystallise or unmix.", "cell": "Number 6 of 6. One cell's values scatter about the glass's.", "atoms_in_the_cell": {"Al": 8, "Ca": 9, "N": 12, "O": 47, "Si": 22}, "structure": {"method": "A learned potential's quench, last relaxed in r²SCAN+rVV10 by our DFT code.", "cubic_cell_side_angstrom": 10.837, "positions_angstrom": {"Al": [[3.89, 4.34, 2.89], [9.01, 10.18, 1.08], [6.48, 7.11, 1.57], [3.73, 7.2, 4.08], [9.26, 10.6, 6.96], [3.62, 7.31, 10.07], [9.82, 3.17, 5.56], [5.9, 4.23, 7.95]], "Ca": [[1.3, 3.02, 8.4], [3.66, 0.97, 3.5], [5.94, 10.07, 8.79], [3.54, 7.9, 7.21], [1.49, 6.7, 1.69], [2.75, 1.1, 0.06], [0.51, 9.39, 4.41], [6.69, 5.26, 4.56], [7.71, 0.19, 4.22]], "N": [[2.02, 4.71, 3.3], [10.29, 7.11, 3.53], [8.15, 7.37, 9.58], [4.44, 10.12, 6.92], [7.89, 2.98, 2.09], [6.8, 2.6, 8.36], [4.89, 3.83, 9.45], [9.17, 1.09, 0.42], [9.17, 5.28, 0.6], [9.04, 4.46, 4.28], [8.26, 7.85, 1.4], [5.06, 7.87, 9.05]], "O": [[0.11, 10.68, 6.54], [2.96, 8.31, 0.5], [6.74, 8.84, 6.14], [10.73, 7.25, 0.01], [8.0, 0.93, 6.49], [4.24, 0.78, 9.04], [5.37, 4.35, 6.25], [1.86, 0.38, 4.75], [5.18, 8.18, 2.04], [7.74, 8.22, 3.83], [2.77, 8.24, 3.01], [7.19, 3.9, 10.66], [2.49, 3.25, 10.18], [9.16, 1.95, 4.35], [7.54, 0.12, 1.96], [4.61, 5.8, 3.57], [4.34, 1.99, 6.48], [6.58, 5.79, 8.14], [9.54, 9.49, 10.4], [2.71, 4.11, 5.95], [9.34, 1.26, 8.49], [9.82, 9.57, 2.6], [5.53, 10.63, 4.42], [0.5, 2.44, 6.06], [8.64, 6.7, 5.68], [3.69, 10.5, 1.73], [4.59, 8.17, 5.18], [7.02, 5.51, 2.28], [0.87, 4.55, 0.95], [3.23, 5.76, 10.76], [10.48, 7.99, 8.38], [0.3, 5.39, 9.3], [6.17, 6.36, 0.05], [4.41, 3.13, 4.11], [10.22, 3.17, 9.93], [0.28, 5.26, 5.5], [2.23, 1.07, 7.35], [4.31, 3.87, 1.28], [2.23, 2.28, 2.09], [10.62, 3.02, 2.59], [8.35, 9.6, 8.08], [9.17, 9.42, 5.53], [8.91, 3.42, 6.98], [2.47, 6.64, 5.24], [2.11, 7.38, 8.97], [0.78, 1.02, 9.81], [6.36, 1.57, 0.12]], "Si": [[0.57, 7.03, 9.31], [8.07, 8.24, 5.44], [7.72, 4.49, 1.2], [6.19, 2.85, 9.92], [1.26, 3.53, 2.24], [7.7, 1.52, 1.12], [5.3, 9.57, 5.59], [8.19, 2.13, 7.62], [9.14, 3.12, 3.22], [10.53, 4.57, 10.64], [1.19, 0.96, 6.09], [10.12, 1.5, 9.97], [9.01, 6.94, 0.19], [6.44, 6.85, 9.35], [3.72, 4.21, 10.62], [1.85, 5.15, 4.96], [4.19, 3.38, 5.71], [9.09, 8.09, 2.84], [9.81, 5.93, 4.66], [3.85, 0.76, 7.48], [9.12, 8.66, 9.09], [3.74, 8.91, 1.79]]}}, "density": {"method": "The volume that VASP's r²SCAN+rVV10 gave after the learned potential's quench.", "known_error": "It was 4% from the measured density (root mean square) in 45 oxide glasses and dense films.", "g_per_cm3": 2.76}, "thermal_conductivity": {"method": "Calculated by the harmonic theory of Allen and Feldman, in r²SCAN+rVV10 without spin, by our plane-wave PAW DFT code. That relaxed the cell's atoms again at its volume, to 0.003 eV/Å, and found its force constants by perturbation theory, at 500 eV and Γ. They were interpolated to 4×4×4 wavevectors, with the long-ranged forces of the Born charges. A mode's diffusivity sums its couplings to the others by the heat flux, and we gave that sum's delta function a Gaussian's standard deviation of 1.5 meV, which is four spacings of the lower half of the modes. The modes have Bose–Einstein statistics, and the structure is frozen at every temperature. Anharmonicity, the long free paths of sound waves, any electrons' heat and a film's interfaces are left out.", "known_error": "It usually reads low, and it failed its check on films. For about 55 bulk oxide glasses at room temperature, it gave a median 0.8 of the measured value, and 0.65 to 1.1 for eight in ten. About a quarter of those were measured as diffusivities, which we multiplied by our own heat capacities. For 19 oxide and nitride films the median was 0.8 too, but that range was 0.5 to 1.6, and it predicted the changes between one laboratory's films no better than assuming none. In–Zn and In–Ga–Zn oxides read 0.45 to 0.75, and no oxide of Hf or Zr could be checked. Other temperatures are nearly unchecked, and the cold values can be much lower still, as Si₃N₄'s was at 100 K.", "at_300_k_w_per_m_k": 0.932, "along_x_y_and_z_at_300_k_w_per_m_k": [0.912, 0.963, 0.92], "by_temperature_w_per_m_k": {"100 K": 0.45, "150 K": 0.638, "200 K": 0.769, "250 K": 0.863, "300 K": 0.932, "400 K": 1.02, "500 K": 1.08, "600 K": 1.11}}, "dielectric_response": {"method": "Perturbation theory in r²SCAN+rVV10 by our DFT code, on a shifted 2×2×2 mesh, with the ions' part from the harmonic modes at Γ. One soft mode can dominate that part in a cell.", "known_error": "These weren't themselves checked against measurements. In 356 oxide cells both constants were a median 2% above those of a method in VASP, whose static constant erred by about 25% against measured oxides. That one was 1.6 to 1.8 times too high for five of nine films with much La or Zr, and only 0.4 to 0.6 of the four highest measured constants, those of Nb₂O₅, SrTa₂O₆, LaLuO₃ and a bismuth borate.", "electronic_dielectric_constant": 2.81, "static_dielectric_constant": 8.79, "mean_born_charges_e": {"Al": 2.67, "Ca": 2.39, "N": -2.12, "O": -1.81, "Si": 3.08}}, "run_times": ["r²SCAN+rVV10 relaxation, perturbation theory with a field and Allen–Feldman sums in our DFT code (98 atoms): 429 s on 16 vCPUs (AMD EPYC)."]}